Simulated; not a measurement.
{"film": "amorphous In–Ga oxide (In:Ga = 1:1)", "defect": "an oxygen vacancy", "method": "Plane-wave PAW DFT in VASP 6.6.1, with the potentials In_d, Ga_d_GW, Zn, O and H, at 450 eV, in a periodic amorphous cell of about 72 metal atoms, made self-consistent at the one k-point (¼, ¼, ¼). Each run begins with a rough one in PBEsol, which in a charged cell gives a BRMIX warning, as it starts from neutral atoms. Every run is a single point at a structure that r²SCAN relaxed in our DFT code, in a cell that a learned potential had quenched. A defect's structure is a minimum from a search about one site. It needn't be the lowest there, nor its charge the stable one. The cell has one defect for about 100 O, and a uniform background cancels any charge. Its O are matched to the perfect film's by the least movement, which also names any vacant site, and a distance from the defect is from the nearest of that site and its H. r²SCAN and LAK are meta-GGAs, and HSE06 is a screened hybrid. A quadrupole coupling, as NMR sees it, is C_Q = eQV_zz/h, where V_zz is the largest principal value in size of the electric field gradient at the nucleus, with the atoms at rest and no spin. η is that tensor's asymmetry, from 0 to 1, and near 1 the sign of C_Q means little. Q is 2.85783 for ²H, −25.58 for ¹⁷O, 772 for ¹¹⁵In, 107 for ⁷¹Ga and 122 for ⁶⁷Zn, in mb (Pyykkö, Mol. Phys. 116, 1328, 2018), the last good to 8%. The cores are frozen, so their polarisation is left out. The atoms described are any H, any hydroxyl's O, the nearest metal to any H on metal and, where electrons are trapped, the nearby metal or pair of metals whose spheres gain most s electrons in r²SCAN. Beside an H, those must also match the metals that hold the electrons in our DFT code. If that leaves no O or no metal, the most changed one is added, which is that within 4 Å whose 1s level the defect moves most, up or down. In, Ga and Zn count as bonded to O within 2.65, 2.35 and 2.5 Å, and to H within 2.45, 2.2 and 2.25, and H to O within 1.3.", "film's_making": "The film is modelled by 8 cubic, periodic and stoichiometric cells of 180 atoms, with no surface and no hydrogen of their own. A learned potential cooled each from a melt, at 10 K/ps from 1,900 to 700 K, at no pressure. r²SCAN relaxed the cells to zero pressure, though a cube keeps a shear stress of about 1 GPa, and aged them: it put a vacancy (neutral, and +2) or a proton at each O, or a hydride beside each metal atom, relaxed, undid that and relaxed again, and kept any form that was over 0.04 eV lower with no O–O or metal–metal bond. A wider search can still find lower ones. A sputtered or ALD film isn't made so, and its structure may differ.", "known_errors": "Against PySCF's r²SCAN with all electrons in 11 small molecules, the gradients at In, Ga and Zn were on average 10 to 12% too small with the usual potentials, and 2 to 4% with semicore ones, which free the next s and p shells. With either they were about 4% too small at O, and 3% too large at H. In four cells of amorphous InGaZnO₄, semicore potentials raised In's by 10%, Ga's by 9% and Zn's by 4%. No value here is corrected for that. In five defects' cells with the usual potentials, a cutoff of 600 eV or four k-points moved an element's in r²SCAN by under 1% on average. No larger cell was tried, and no second code has repeated a film.", "lab_check": "Against seven measured couplings of Zn, Ga and O in crystalline oxides and hydroxides, r²SCAN's median miss was 20%, which misses our bar of 15%, LAK's 20% and HSE06's 18%. r²SCAN's were 20 to 26% too small at three Ga, 43% at the one Zn, and up to 17% too large at three O. With semicore potentials, which we tried afterwards, its median miss was 18%. We found none at In or H, or in a film.", "series": "Quadrupole couplings: oxygen vacancies in amorphous In–Ga oxide (In:Ga = 1:1)", "cell": {"name": "cell 4, site 91", "atoms_with_no_defect": "In36 Ga36 O108", "side_Å": 13.31, "film's_density_g/cm³": 6.02}, "charge": "0", "metals_about_the_vacant_site_in_the_perfect_film": "In3Ga", "atoms_within_4_Å_of_the_defect_or_described_below,_by_their_numbers_in_this_cell,_xyz_in_Å": "the vacant site: 0.00 0.00 0.00; Ga 52: 0.84 1.05 -1.21; In 15: 0.29 -1.77 -0.30; In 21: -1.81 0.95 0.82; O 128: 1.67 1.44 0.86; In 17: 1.01 -0.06 2.29; O 115: 0.80 -2.11 1.87; O 168: 0.08 0.74 -2.89; O 165: -1.03 0.44 2.81; O 164: 2.63 0.73 -1.47; O 118: -0.88 2.86 1.03; O 80: -3.08 -0.66 0.43; O 96: -2.20 2.00 -1.20; O 169: 0.64 2.95 -1.33; Ga 60: 3.28 0.41 0.23; O 104: -0.11 -2.39 -2.31; O 136: -1.13 -3.11 0.44; Ga 69: -1.72 1.10 -2.78; O 102: -2.46 -0.58 -2.44; O 157: 3.04 -0.75 1.66; O 85: 2.10 -2.80 -0.96; Ga 54: -2.69 -2.29 1.09; In 12: 1.34 3.59 0.63", "nuclei": [{"nucleus": "¹⁷O of atom 128", "is": "the most changed O within 4 Å", "neighbours_(and_how_many_O_each_metal_has)": "Ga at 2.02 Å (5 O), In at 2.17 Å (5 O), In at 2.19 Å (6 O), Ga at 2.27 Å (4 O)", "from_the_defect_Å": 2.37, "in_the_perfect_film": "Ga at 1.95 Å (5 O), In at 2.11 Å (6 O), In at 2.16 Å (6 O)", "moved_from_there_Å": 0.48, "in_the_perfect_film_in_r²SCAN": {"C_Q_MHz": 4.79, "η": 0.3}, "C_Q_MHz": {"r²SCAN": 2.3, "LAK": 2.2, "HSE06": 2.57}, "η": {"r²SCAN": 0.85, "LAK": 0.77, "HSE06": 0.86}}, {"nucleus": "¹¹⁵In of atom 15", "is": "a metal with a share of the trapped electrons", "neighbours": "O at 2.09, 2.13, 2.19 and 2.26 Å; nearest metal Ga at 3.01 Å", "from_the_defect_Å": 1.82, "in_the_perfect_film": "O at 2.04, 2.09, 2.11, 2.15 and 2.16 Å; nearest metal Ga at 2.99 Å", "moved_from_there_Å": 0.35, "s_electrons_gained_in_r²SCAN": 0.09, "in_the_perfect_film_in_r²SCAN": {"C_Q_MHz": -178, "η": 0.97}, "C_Q_MHz": {"r²SCAN": 164, "LAK": 166, "HSE06": 172}, "η": {"r²SCAN": 0.36, "LAK": 0.48, "HSE06": 0.39}}], "other_atoms_within_4_Å": {"columns": "the atom (and its neighbours), its distance from the defect in Å, C_Q in MHz in the perfect film in r²SCAN, the same here in r²SCAN, LAK and HSE06, and η here in r²SCAN", "rows": ["Ga 52 (4 O) 1.81 -11.4 -11.6 -10.9 -12.2 0.70", "In 21 (5 O, was 6 O) 2.21 -166 -220 -217 -232 0.33", "In 17 (5 O, was 6 O) 2.50 56 -53 -51 -57 0.88", "O 115 (In4) 2.93 -2.20 -3.02 -2.84 -3.12 0.60", "O 168 (InGa2) 2.98 5.70 5.81 5.49 5.99 0.15", "O 165 (In4) 3.03 4.45 4.70 4.42 4.90 0.19", "O 164 (InGa2) 3.11 3.93 2.42 2.23 2.60 0.53", "O 118 (In2Ga2) 3.17 -2.09 -1.94 -1.91 -1.96 0.81", "O 80 (In2Ga) 3.17 5.54 5.43 5.03 5.68 0.36", "O 96 (In2Ga2) 3.21 -2.34 -2.06 -1.95 -2.15 0.53", "O 169 (InGa3) 3.30 -3.20 -3.20 -3.13 -3.27 0.81", "Ga 60 (5 O) 3.32 -12.9 -19.2 -19.3 -19.9 0.31", "O 104 (InGa2) 3.32 5.29 5.18 4.82 5.38 0.30", "O 136 (In2Ga2) 3.34 2.62 2.83 2.70 2.91 0.36", "Ga 69 (4 O) 3.45 9.0 9.3 9.5 9.8 0.89", "O 102 (InGa2) 3.51 5.71 5.62 5.27 5.82 0.05", "O 157 (In2Ga2) 3.54 3.99 3.59 3.42 3.71 0.51", "O 85 (InGa2) 3.63 5.43 5.28 4.88 5.51 0.18", "Ga 54 (4 O) 3.70 22.6 19.1 19.3 19.7 0.25", "In 12 (6 O) 3.89 161 -183 -181 -191 0.32"]}, "run_times": ["r²SCAN ground state, with core levels and field gradients, in VASP, 2 runs (179 to 180 atoms): 712 to 800 s each on 16 vCPUs (AMD EPYC).", "LAK ground state, with core levels and field gradients, in VASP (179 atoms): 802 s on 16 vCPUs (Intel Xeon).", "HSE06 ground state, with core levels and field gradients, in VASP (179 atoms): 3,519 s on 16 vCPUs (AMD EPYC)."]}